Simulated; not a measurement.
{"formula": "Cu4Zn5Al", "space_group": "C2/m", "property": "plasma frequency and Fermi velocity", "method": {"name": "r²SCAN", "program": "The DFT code and BoltzTraP2 26.3.1", "known_error": "In our tests on 28 metals, its plasma frequencies missed the measured ones by 13% in the median and were mostly too high, most of all in the magnets Fe and FeSn, at 1.7 and 2.6 times the measured."}, "notes": ["BoltzTraP2 interpolated the bands from 3248 irreducible k-points. The sums over the Fermi surface are at 300 K, without spin–orbit coupling. The plasma frequency is Drude's, unscreened. All electrons are taken to have one mean free path λ, which isn't calculated. Correlations that make electrons heavier are left out."], "values": {"plasma_frequency_eV": 7.02, "rms_fermi_velocity_1e5_m_per_s": 10.1, "resistivity_times_mean_free_path_1e-16_ohm_m2": 10.6, "lowest_plasma_frequency_eV": 5.87, "highest_plasma_frequency_eV": 7.81, "resistivity_times_mean_free_path_along_best_axis_1e-16_ohm_m2": 9.07, "resistivity_times_mean_free_path_along_worst_axis_1e-16_ohm_m2": 14.4}, "structure": {"cell": {"a": 12.728, "b": 3.943, "c": 6.234, "beta": 119.06}, "sites": [["Cu", "4i", 0.1764, 0, 0.4286], ["Cu", "4i", 0.4773, 0, 0.727], ["Zn", "2a", 0, 0, 0], ["Zn", "4i", 0.3261, 0, 0.2781], ["Zn", "4i", 0.3271, 0, 0.8759], ["Al", "2c", 0, 0, 0.5]], "relaxed_in": "r²SCAN", "starting_structure": "a calculated one from the Alexandria database"}, "ground_state": {"method": "r²SCAN", "program": "dft", "energy_above_hull_meV_per_atom": 70, "magnetic_order": "none"}, "notes_on_the_results": {"notes": ["The plasma frequency is 7.81 eV along b, 7.24 at 3° from c and 5.87 at 3° from the normal to the bc plane, with a root mean square of 7.02. On their own k-mesh, these sums have 0.25 states per eV and atom at the Fermi level.", "The resistivity times λ is 9.07 × 10⁻¹⁶ Ω m² along b, 9.75 at 3° from c and 14.4 at 3° from the normal to the bc plane, with a harmonic mean of 10.6."]}, "run_times": {"this_property": ["r²SCAN single point with band energies, 9 runs (10 atoms, 320 k-points): from 9 s (bands at 152 k-points) to 30 s (bands at 1,130 k-points) on 16 vCPUs (AMD EPYC), summing to 3.1 min.", "BoltzTraP2, band interpolation and Boltzmann transport, 3 runs (10 atoms, 6 bands): from 8 s (152 irreducible k-points) to 16 s (1,130 irreducible k-points) on 4 vCPUs, summing to 32 s.", "BoltzTraP2, band interpolation and Boltzmann transport (10 atoms, 6 bands, 3,248 irreducible k-points): 71 s on 32 vCPUs (AMD EPYC).", "Together these used 90 vCPU-minutes."]}}